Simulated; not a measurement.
{"material": "W on CdS(000-1)", "family": "semiconductors under one contact", "design": {"semiconductor": "CdS", "face": "(000-1)", "contact": "W"}, "name": "W on CdS(000-1)", "semiconductor": "CdS", "semiconductor_face": "(000-1)", "contact": "W", "contact_structure": "bcc", "contact_space_group": "Im-3m", "spin": "none, so any magnetic order is left out", "terminating_element": null, "segregated_element": null, "method": "Periodic cells of alternating semiconductor and contact, each with two interfaces and its own orientation of the contact, which takes the strain. The learned potential PET-MAD chose each cell's endings and arrangement. Our DFT code then relaxed all but the semiconductor's middle in r²SCAN (PAW, 480 eV). A barrier joins r²SCAN's Fermi level to the bulk's HSE06 band edges through the electrostatic potential in that middle, with spin–orbit coupling in the valence edge. It is the named face's, and the interface energy is the mean of that face's and the opposite one's. The interface energy is against the bulk semiconductor and the strained contact, whose strain energy is the learned potential's, at the chemical potentials given, which are in the middle of any range that is left free, and against the pure element for any added atoms. That with no reservoir has each cell at the potentials that favour it least, of those that the two crystals allow. A relaxation has settled once its forces are under 0.12 eV/Å and the next step promises under 0.03 eV, or once they are under 0.35 eV/Å and two steps have gained under 0.03 eV.", "check_against_measurements": {"summary": "The calculated electron barriers were compared with 84 published values, for cleanly laid metals and a few silicides on 16 semiconductors, and their difference between two semiconductors under one contact was 0.42 eV off (root mean square), or 0.38 eV without two partly finished cases. Diamond, SiC, GaN and ZnO were then set aside, as their barriers had been 0.6 to 1.2 eV off in separate checks of changing the contact, and on the other eleven it was 0.30 eV off, against 0.58 eV for predicting none, with barriers that were 0.16 eV too low on average, and nearly 0.4 eV on ZnS, ZnTe and CdTe. The difference between two contacts on one III–V crystal was worse than predicting none, and so was that between two nitrides or other such compounds on Si or Ge. On Ge, counting a later comparison, six of the seven contacts that were calculated under 0.35 eV measure 0.49 to 0.60. The ordered alloys, InAs, GaSb, AlSb, AlP, BP, BAs, BeTe, CdSe, the polar faces of CdS, compound contacts on any of these but Si and Ge, hole barriers, interface energies and the effect of changing the face are unchecked.", "properties": {"electron barrier": {"bar": "missed, with an error in a change of 0.42 eV, against a bar of 0.40 and 1.50 for predicting no change, once two partly finished cases are counted", "least_change_taken_as_resolved": "0.45 eV"}}, "failed": {"a barrier's change between two contacts on one III–V crystal": "an error in a change of 0.22 eV, against a bar of 0.40 and 0.17 for predicting no change", "a barrier's change between two nitrides or other such compounds on Si or Ge": "an error in a change of 0.36 eV, against a bar of 0.40 and 0.26 for predicting no change"}}, "notes": ["on this polar face the barrier is rough, as the potential's slope in the semiconductor's middle is followed in a straight line to the face", "every interface is clean and at 0 K; the search lets the outer 3 to 4 Å of each crystal mix, which for a reactive metal can take up most or all of the contact, as that may be only 11 Å thick", "the search is short and can miss the lowest arrangement, and the barriers have no image lowering or band bending", "the k-mesh is shifted to leave out the zone's centre, so states at a band's very edge aren't sampled; a negative barrier means that the Fermi level lies in the band, and its size is rough", "VASP supplied the band edges' small steps from the k-mesh to the true extrema, and the spin–orbit shift", "the search could add or remove outer atoms, so the element that meets the contact needn't be the one that usually ends this face"], "caution": "Some of these results are doubtful; see the notes after them.", "electron_barrier_eV": 0.57, "hole_barrier_eV": 1.59, "hse06_band_gap_eV": 2.16, "interface_energy_J_per_m2": 1.23, "interface_energy_with_no_reservoir_J_per_m2": 1.97, "values_are": "means over the cells", "cells_without_a_result": 0, "barrier_standard_error_eV": 0.28, "barrier_standard_error_is": "from these cells' scatter", "chemical_potentials_against_the_elements_eV": {"Cd": -0.81, "S": -0.81, "W": 0.0}, "cells": [{"contact_face": "(110)", "contact_strains_percent": [5.8, 0.2], "area_angstrom2": 60.2, "formula": "Cd27S34W56", "electron_barrier_eV": 0.3, "hole_barrier_eV": 1.87, "interface_energy_J_per_m2": 1.17, "rough_electron_barrier_at_the_opposite_face_eV": -0.38, "k_mesh": [4, 4, 1], "largest_force_eV_per_angstrom": 0.058, "relaxation_settled": true, "thickest_mixed_layer_angstrom": 0.0, "contact_atoms": 56, "contact_atoms_over_3.6_angstrom_from_the_semiconductors": 40, "structure_from_the_learned_potential": {"lattice_angstrom": [[6.256, 3.612, 0.0], [-4.17, 7.223, 0.0], [1.515, 0.189, 39.982]], "species": ["W", "W", "W", "W", "W", "W", "W", "W", "W", "W", "W", "W", "W", "W", "W", "W", "S", "S", "S", "S", "S", "Cd", "Cd", "Cd", "Cd", "S", "S", "S", "S", "Cd", "Cd", "Cd", "Cd", "S", "S", "S", "S", "Cd", "Cd", "Cd", "Cd", "S", "S", "S", "S", "Cd", "Cd", "Cd", "Cd", "S", "S", "S", "S", "Cd", "Cd", "Cd", "Cd", "S", "S", "S", "S", "Cd", "Cd", "Cd", "Cd", "S", "S", "S", "S", "Cd", "Cd", "Cd", "S", "S", "S", "S", "S", "W", "W", "W", "W", "W", "W", "W", "W", "W", "W", "W", "W", "W", "W", "W", "W", "W", "W", "W", "W", "W", "W", "W", "W", "W", "W", "W", "W", "W", "W", "W", "W", "W", "W", "W", "W", "W", "W", "W", "W"], "cartesian_positions_angstrom": [[3.995, 6.456, -15.333], [0.088, 0.55, -15.319], [1.633, 8.719, -15.287], [-1.714, 5.488, -15.294], [3.461, 3.712, -15.254], [-1.221, 8.237, -15.242], [1.121, 5.962, -15.236], [0.608, 3.25, -15.216], [-1.195, 1.664, -13.177], [-0.075, 7.111, -13.131], [2.388, 4.878, -13.148], [2.765, 7.551, -13.108], [-2.818, 6.599, -13.129], [1.639, 2.111, -13.084], [0.6, 9.824, -13.083], [-0.671, 4.344, -12.909], [-0.008, 0.46, -11.459], [4.129, 6.604, -11.372], [1.138, 8.168, -11.368], [1.282, 3.778, -11.357], [-1.294, 6.111, -11.309], [-0.01, 7.24, -9.018], [1.995, 3.634, -8.815], [-4.16, 7.214, -8.826], [4.17, 7.204, -8.772], [2.103, 1.22, -8.111], [4.134, 4.761, -8.079], [2.08, 8.423, -8.066], [-0.049, 4.876, -8.047], [2.085, 8.427, -5.5], [-2.085, 8.427, -5.5], [4.17, 4.816, -5.5], [0.0, 4.816, -5.5], [-2.085, 3.612, -4.666], [0.0, 7.223, -4.666], [0.0, 0.0, -4.666], [2.085, 3.612, -4.666], [-2.085, 3.612, -2.112], [0.0, 7.223, -2.112], [0.0, 0.0, -2.112], [2.085, 3.612, -2.112], [2.085, 8.427, -1.277], [-2.085, 8.427, -1.277], [4.17, 4.816, -1.277], [0.0, 4.816, -1.277], [2.085, 8.427, 1.277], [-2.085, 8.427, 1.277], [4.17, 4.816, 1.277], [0.0, 4.816, 1.277], [-2.085, 3.612, 2.112], [0.0, 7.223, 2.112], [0.0, 0.0, 2.112], [2.085, 3.612, 2.112], [-2.085, 3.612, 4.666], [0.0, 7.223, 4.666], [0.0, 0.0, 4.666], [2.085, 3.612, 4.666], [2.085, 8.427, 5.5], [-2.085, 8.427, 5.5], [4.17, 4.816, 5.5], [0.0, 4.816, 5.5], [4.135, 4.993, 7.98], [-0.093, 4.699, 8.009], [-2.089, 8.394, 8.07], [2.127, 8.417, 8.082], [2.123, 3.624, 8.853], [0.004, 7.131, 8.871], [6.176, 3.687, 8.901], [4.142, 7.259, 8.985], [0.022, 6.417, 11.228], [5.612, 4.384, 11.218], [2.638, 3.825, 11.245], [-0.202, 3.581, 11.992], [-2.556, 5.706, 12.021], [2.941, 6.488, 12.03], [0.768, 8.972, 12.039], [2.025, 1.313, 12.067], [-1.967, 4.053, 13.649], [0.307, 1.819, 13.716], [3.749, 4.948, 13.732], [1.33, 7.205, 13.738], [3.335, 2.343, 13.761], [-1.46, 6.87, 13.773], [2.038, 9.943, 13.774], [0.922, 4.587, 13.849], [3.163, 8.861, 15.911], [2.661, 6.173, 15.928], [-2.568, 7.987, 15.931], [-0.243, 5.7, 15.931], [-0.762, 2.997, 15.939], [2.099, 3.461, 15.943], [0.291, 8.435, 15.949], [4.996, 3.904, 15.95], [1.476, 7.296, 18.123], [-1.401, 6.848, 18.126], [1.998, 10.008, 18.123], [3.299, 2.331, 18.128], [0.426, 1.885, 18.125], [3.815, 5.037, 18.124], [0.951, 4.593, 18.126], [-1.914, 4.136, 18.123], [0.302, 8.426, 20.322], [-2.567, 7.974, 20.317], [4.989, 3.912, 20.322], [2.125, 3.459, 20.323], [-0.744, 3.01, 20.316], [2.644, 6.169, 20.321], [-0.22, 5.717, 20.321], [3.166, 8.878, 20.32], [3.294, 2.338, 22.522], [0.43, 1.879, 22.509], [3.811, 5.031, 22.517], [0.958, 4.596, 22.519], [-1.924, 4.131, 22.506], [1.471, 7.3, 22.521], [-1.39, 6.845, 22.512], [1.986, 10.0, 22.517]]}, "structure_relaxed_in_r2scan": {"lattice_angstrom": [[6.256, 3.612, 0.0], [-4.17, 7.223, 0.0], [1.51, 0.189, 39.988]], "species": ["W", "W", "W", "W", "W", "W", "W", "W", "W", "W", "W", "W", "W", "W", "W", "W", "S", "S", "S", "S", "S", "Cd", "Cd", "Cd", "Cd", "S", "S", "S", "S", "Cd", "Cd", "Cd", "Cd", "S", "S", "S", "S", "Cd", "Cd", "Cd", "Cd", "S", "S", "S", "S", "Cd", "Cd", "Cd", "Cd", "S", "S", "S", "S", "Cd", "Cd", "Cd", "Cd", "S", "S", "S", "S", "Cd", "Cd", "Cd", "Cd", "S", "S", "S", "S", "Cd", "Cd", "Cd", "S", "S", "S", "S", "S", "W", "W", "W", "W", "W", "W", "W", "W", "W", "W", "W", "W", "W", "W", "W", "W", "W", "W", "W", "W", "W", "W", "W", "W", "W", "W", "W", "W", "W", "W", "W", "W", "W", "W", "W", "W", "W", "W", "W", "W"], "cartesian_positions_angstrom": [[4.006, 6.469, -15.334], [0.091, 0.559, -15.333], [1.653, 8.726, -15.281], [-1.725, 5.501, -15.282], [3.478, 3.726, -15.272], [-1.202, 8.254, -15.254], [1.119, 5.96, -15.234], [0.62, 3.264, -15.241], [-1.171, 1.653, -13.188], [-0.084, 7.103, -13.156], [2.406, 4.863, -13.155], [2.771, 7.532, -13.097], [-2.823, 6.7, -13.127], [1.709, 2.173, -13.136], [0.577, 9.796, -13.088], [-0.676, 4.336, -12.904], [-0.172, 0.33, -11.455], [4.155, 6.601, -11.378], [1.127, 8.146, -11.383], [1.27, 3.762, -11.342], [-1.306, 6.098, -11.325], [-0.005, 7.221, -9.069], [2.027, 3.626, -8.834], [-4.154, 7.206, -8.836], [4.179, 7.216, -8.803], [2.112, 1.206, -8.1], [4.15, 4.773, -8.06], [2.082, 8.414, -8.047], [-0.031, 4.87, -8.035], [2.085, 8.427, -5.5], [-2.085, 8.427, -5.5], [4.17, 4.816, -5.5], [0.0, 4.816, -5.5], [-2.085, 3.612, -4.666], [0.0, 7.223, -4.666], [0.0, 0.0, -4.666], [2.085, 3.612, -4.666], [-2.085, 3.612, -2.112], [0.0, 7.223, -2.112], [0.0, 0.0, -2.112], [2.085, 3.612, -2.112], [2.085, 8.427, -1.277], [-2.085, 8.427, -1.277], [4.17, 4.816, -1.277], [0.0, 4.816, -1.277], [2.085, 8.427, 1.277], [-2.085, 8.427, 1.277], [4.17, 4.816, 1.277], [0.0, 4.816, 1.277], [-2.085, 3.612, 2.112], [0.0, 7.223, 2.112], [0.0, 0.0, 2.112], [2.085, 3.612, 2.112], [-2.085, 3.612, 4.666], [0.0, 7.223, 4.666], [0.0, 0.0, 4.666], [2.085, 3.612, 4.666], [2.085, 8.427, 5.5], [-2.085, 8.427, 5.5], [4.17, 4.816, 5.5], [0.0, 4.816, 5.5], [4.138, 4.98, 7.997], [-0.09, 4.707, 8.02], [-2.096, 8.394, 8.096], [2.127, 8.428, 8.11], [2.113, 3.628, 8.838], [0.005, 7.134, 8.851], [6.169, 3.686, 8.904], [4.148, 7.257, 8.982], [0.037, 6.386, 11.232], [5.55, 4.349, 11.263], [2.626, 3.834, 11.264], [-0.196, 3.573, 12.012], [-2.531, 5.744, 12.049], [2.96, 6.502, 12.033], [0.772, 8.954, 12.079], [2.031, 1.318, 12.13], [-1.968, 4.059, 13.637], [0.321, 1.833, 13.745], [3.729, 4.952, 13.743], [1.371, 7.195, 13.741], [3.345, 2.367, 13.781], [-1.418, 6.851, 13.824], [2.044, 9.952, 13.79], [0.894, 4.59, 13.884], [3.147, 8.847, 15.924], [2.66, 6.171, 15.951], [-2.569, 7.978, 15.946], [-0.25, 5.692, 15.953], [-0.769, 2.986, 15.967], [2.088, 3.446, 15.963], [0.294, 8.425, 15.971], [4.998, 3.898, 15.953], [1.474, 7.29, 18.137], [-1.404, 6.844, 18.146], [2.001, 10.012, 18.134], [3.302, 2.332, 18.143], [0.43, 1.888, 18.148], [3.808, 5.031, 18.144], [0.962, 4.596, 18.146], [-1.906, 4.14, 18.142], [0.304, 8.432, 20.331], [-2.565, 7.977, 20.326], [4.991, 3.924, 20.332], [2.124, 3.461, 20.339], [-0.744, 3.02, 20.323], [2.647, 6.176, 20.33], [-0.213, 5.723, 20.337], [3.166, 8.888, 20.332], [3.297, 2.347, 22.517], [0.431, 1.886, 22.518], [3.82, 5.039, 22.522], [0.961, 4.601, 22.518], [-1.924, 4.134, 22.514], [1.478, 7.306, 22.533], [-1.375, 6.86, 22.52], [1.99, 10.004, 22.515]]}}, {"contact_face": "(110)", "contact_strains_percent": [2.4, -4.4], "area_angstrom2": 90.4, "formula": "Cd40S50W78", "electron_barrier_eV": 0.85, "hole_barrier_eV": 1.32, "interface_energy_J_per_m2": 1.29, "rough_electron_barrier_at_the_opposite_face_eV": -0.33, "k_mesh": [4, 4, 1], "largest_force_eV_per_angstrom": 0.08, "relaxation_settled": true, "thickest_mixed_layer_angstrom": 0.0, "contact_atoms": 78, "contact_atoms_over_3.6_angstrom_from_the_semiconductors": 52, "structure_from_the_learned_potential": {"lattice_angstrom": [[-4.17, 7.223, 0.0], [-8.341, -7.223, 0.0], [-0.877, -2.52, 38.103]], "species": ["W", "W", "W", "W", "W", "W", "W", "W", "W", "W", "W", "W", "W", "W", "W", "W", "W", "W", "W", "W", "W", "W", "W", "W", "W", "W", "S", "S", "S", "S", "S", "S", "S", "S", "Cd", "Cd", "Cd", "Cd", "Cd", "Cd", "S", "S", "S", "S", "S", "S", "Cd", "Cd", "Cd", "Cd", "Cd", "Cd", "S", "S", "S", "S", "S", "S", "Cd", "Cd", "Cd", "Cd", "Cd", "Cd", "S", "S", "S", "S", "S", "S", "Cd", "Cd", "Cd", "Cd", "Cd", "Cd", "S", "S", "S", "S", "S", "S", "Cd", "Cd", "Cd", "Cd", "Cd", "Cd", "S", "S", "S", "S", "S", "S", "Cd", "Cd", "Cd", "Cd", "Cd", "Cd", "S", "S", "S", "S", "S", "S", "Cd", "Cd", "Cd", "Cd", "S", "S", "S", "S", "S", "S", "W", "W", "W", "W", "W", "W", "W", "W", "W", "W", "W", "W", "W", "W", "W", "W", "W", "W", "W", "W", "W", "W", "W", "W", "W", "W", "W", "W", "W", "W", "W", "W", "W", "W", "W", "W", "W", "W", "W", "W", "W", "W", "W", "W", "W", "W", "W", "W", "W", "W", "W", "W"], "cartesian_positions_angstrom": [[-7.114, 2.896, -15.396], [-8.056, -5.429, -15.388], [-4.855, 0.613, -15.383], [-10.339, -3.221, -15.381], [-2.583, -1.602, -15.38], [-4.54, 3.418, -15.369], [-2.272, 1.213, -15.363], [-5.19, -2.099, -15.34], [-9.683, 2.351, -15.342], [-9.972, -0.463, -15.341], [-4.204, 6.227, -15.344], [-7.421, 0.113, -15.295], [-7.751, -2.654, -15.294], [-5.978, 1.845, -13.199], [-1.079, 0.186, -13.184], [-3.466, 2.221, -13.176], [-3.579, -0.516, -13.139], [-11.026, 0.662, -13.111], [-9.273, -4.23, -13.103], [-4.133, -3.21, -13.085], [-6.7, -3.805, -13.087], [-3.134, 5.001, -13.09], [-8.486, 1.246, -13.088], [-5.691, 4.578, -13.056], [-8.906, -1.498, -13.038], [-6.201, -0.957, -12.9], [-4.766, 0.654, -11.44], [-7.971, -5.275, -11.393], [-6.841, 3.138, -11.372], [-2.574, 3.367, -11.326], [-10.748, -0.863, -11.302], [-1.943, -0.982, -11.291], [-7.862, -0.268, -11.288], [-5.65, -2.695, -11.254], [-12.495, -0.009, -9.119], [-6.229, -3.593, -8.822], [-6.28, 3.631, -8.798], [-4.152, 0.054, -8.845], [-2.148, 3.584, -8.743], [-8.348, -0.024, -8.726], [-10.435, 1.217, -8.109], [-4.209, 4.86, -8.089], [-2.028, 1.164, -8.09], [-8.364, -2.459, -8.083], [-4.159, -2.34, -8.046], [-6.257, 1.218, -8.038], [-10.426, 1.204, -5.5], [-4.17, -2.408, -5.5], [-8.341, -2.408, -5.5], [-6.256, 1.204, -5.5], [-4.17, 4.816, -5.5], [-2.085, 1.204, -5.5], [-8.341, 0.0, -4.666], [-6.256, 3.612, -4.666], [-6.256, -3.612, -4.666], [-4.17, 0.0, -4.666], [-2.085, 3.612, -4.666], [0.0, 0.0, -4.666], [-8.341, 0.0, -2.112], [-6.256, 3.612, -2.112], [-6.256, -3.612, -2.112], [-4.17, 0.0, -2.112], [-2.085, 3.612, -2.112], [0.0, 0.0, -2.112], [-10.426, 1.204, -1.277], [-4.17, -2.408, -1.277], [-8.341, -2.408, -1.277], [-6.256, 1.204, -1.277], [-4.17, 4.816, -1.277], [-2.085, 1.204, -1.277], [-10.426, 1.204, 1.277], [-4.17, -2.408, 1.277], [-8.341, -2.408, 1.277], [-6.256, 1.204, 1.277], [-4.17, 4.816, 1.277], [-2.085, 1.204, 1.277], [-8.341, 0.0, 2.112], [-6.256, 3.612, 2.112], [-6.256, -3.612, 2.112], [-4.17, 0.0, 2.112], [-2.085, 3.612, 2.112], [0.0, 0.0, 2.112], [-8.341, 0.0, 4.666], [-6.256, 3.612, 4.666], [-6.256, -3.612, 4.666], [-4.17, 0.0, 4.666], [-2.085, 3.612, 4.666], [0.0, 0.0, 4.666], [-10.426, 1.204, 5.5], [-4.17, -2.408, 5.5], [-8.341, -2.408, 5.5], [-6.256, 1.204, 5.5], [-4.17, 4.816, 5.5], [-2.085, 1.204, 5.5], [-10.333, 1.324, 7.995], [-4.3, -2.279, 8.022], [-8.178, -2.568, 8.013], [-2.21, 1.13, 8.034], [-4.146, 4.855, 8.098], [-6.218, 1.194, 8.113], [-8.388, -0.126, 8.808], [-8.29, -7.121, 8.84], [-6.305, 3.708, 8.861], [-10.374, -3.636, 8.902], [-6.174, -3.636, 8.988], [-4.208, 0.026, 8.991], [-9.055, -0.636, 11.126], [-7.836, -6.493, 11.194], [-6.8, 4.185, 11.221], [-1.74, 2.964, 11.26], [-2.289, -0.227, 11.897], [-4.506, 2.124, 11.906], [-8.573, 2.069, 11.909], [-6.295, -0.392, 11.937], [-3.755, 5.165, 12.024], [-7.183, -3.486, 12.074], [-2.824, 1.511, 13.603], [-7.986, 0.343, 13.632], [-5.048, 3.703, 13.664], [-8.568, -5.104, 13.672], [-4.824, 6.6, 13.712], [-10.582, -0.231, 13.674], [-5.765, -1.902, 13.709], [-5.97, -4.752, 13.736], [-5.402, 0.897, 13.75], [-3.209, -1.373, 13.782], [-8.368, -2.386, 13.828], [-7.603, 3.173, 13.811], [-2.485, 4.296, 13.858], [-7.495, -6.296, 15.941], [-3.964, 2.59, 15.957], [-4.287, -0.195, 15.953], [-1.728, 0.382, 15.969], [-6.515, 2.017, 15.966], [-6.844, -0.762, 15.967], [-6.207, 4.828, 15.984], [-9.731, -4.108, 16.0], [-3.655, 5.374, 15.993], [-7.171, -3.525, 15.988], [-9.088, 1.452, 15.996], [-4.607, -3.004, 15.996], [-9.428, -1.264, 16.014], [-7.652, 3.137, 18.234], [-6.055, -4.644, 18.237], [-10.546, -0.19, 18.234], [-4.769, 6.486, 18.231], [-3.163, -1.306, 18.227], [-5.73, -1.863, 18.228], [-8.297, -2.415, 18.241], [-8.62, -5.189, 18.23], [-2.846, 1.474, 18.227], [-5.408, 0.913, 18.226], [-7.974, 0.362, 18.236], [-2.524, 4.255, 18.238], [-5.087, 3.695, 18.226], [-4.607, -2.971, 20.484], [-7.18, -3.536, 20.507], [-7.5, -6.294, 20.502], [-1.722, 0.369, 20.486], [-4.291, -0.198, 20.479], [-6.858, -0.76, 20.492], [-9.424, -1.307, 20.503], [-9.741, -4.072, 20.507], [-3.966, 2.586, 20.488], [-6.532, 2.03, 20.486], [-9.107, 1.47, 20.491], [-3.645, 5.371, 20.494], [-6.208, 4.804, 20.484]]}, "structure_relaxed_in_r2scan": {"lattice_angstrom": [[-4.17, 7.223, 0.0], [-8.341, -7.223, 0.0], [-0.869, -2.514, 38.137]], "species": ["W", "W", "W", "W", "W", "W", "W", "W", "W", "W", "W", "W", "W", "W", "W", "W", "W", "W", "W", "W", "W", "W", "W", "W", "W", "W", "S", "S", "S", "S", "S", "S", "S", "S", "Cd", "Cd", "Cd", "Cd", "Cd", "Cd", "S", "S", "S", "S", "S", "S", "Cd", "Cd", "Cd", "Cd", "Cd", "Cd", "S", "S", "S", "S", "S", "S", "Cd", "Cd", "Cd", "Cd", "Cd", "Cd", "S", "S", "S", "S", "S", "S", "Cd", "Cd", "Cd", "Cd", "Cd", "Cd", "S", "S", "S", "S", "S", "S", "Cd", "Cd", "Cd", "Cd", "Cd", "Cd", "S", "S", "S", "S", "S", "S", "Cd", "Cd", "Cd", "Cd", "Cd", "Cd", "S", "S", "S", "S", "S", "S", "Cd", "Cd", "Cd", "Cd", "S", "S", "S", "S", "S", "S", "W", "W", "W", "W", "W", "W", "W", "W", "W", "W", "W", "W", "W", "W", "W", "W", "W", "W", "W", "W", "W", "W", "W", "W", "W", "W", "W", "W", "W", "W", "W", "W", "W", "W", "W", "W", "W", "W", "W", "W", "W", "W", "W", "W", "W", "W", "W", "W", "W", "W", "W", "W"], "cartesian_positions_angstrom": [[-7.12, 2.886, -15.404], [-8.071, -5.434, -15.395], [-4.862, 0.61, -15.389], [-10.345, -3.226, -15.365], [-2.599, -1.606, -15.371], [-4.553, 3.406, -15.354], [-2.288, 1.208, -15.357], [-5.187, -2.114, -15.332], [-9.688, 2.349, -15.352], [-9.985, -0.477, -15.35], [-4.209, 6.226, -15.353], [-7.426, 0.102, -15.327], [-7.747, -2.657, -15.282], [-6.029, 1.856, -13.156], [-1.112, 0.182, -13.201], [-3.489, 2.203, -13.176], [-3.592, -0.506, -13.143], [-11.064, 0.652, -13.092], [-9.282, -4.25, -13.11], [-4.118, -3.286, -13.088], [-6.69, -3.842, -13.088], [-3.152, 5.002, -13.066], [-8.544, 1.191, -13.175], [-5.676, 4.622, -13.057], [-8.905, -1.511, -13.061], [-6.234, -0.946, -12.916], [-4.798, 0.651, -11.443], [-7.958, -5.258, -11.382], [-6.721, 3.237, -11.344], [-2.579, 3.366, -11.337], [-10.772, -0.856, -11.27], [-1.968, -0.941, -11.277], [-7.889, -0.206, -11.309], [-5.642, -2.682, -11.274], [-12.478, -0.038, -9.18], [-6.23, -3.609, -8.857], [-6.258, 3.636, -8.782], [-4.123, 0.044, -8.868], [-2.12, 3.575, -8.766], [-8.344, -0.02, -8.739], [-10.435, 1.212, -8.092], [-4.179, 4.851, -8.07], [-2.001, 1.154, -8.084], [-8.347, -2.456, -8.068], [-4.162, -2.35, -8.037], [-6.239, 1.207, -8.033], [-10.426, 1.204, -5.5], [-4.17, -2.408, -5.5], [-8.341, -2.408, -5.5], [-6.256, 1.204, -5.5], [-4.17, 4.816, -5.5], [-2.085, 1.204, -5.5], [-8.341, 0.0, -4.666], [-6.256, 3.612, -4.666], [-6.256, -3.612, -4.666], [-4.17, 0.0, -4.666], [-2.085, 3.612, -4.666], [0.0, 0.0, -4.666], [-8.341, 0.0, -2.112], [-6.256, 3.612, -2.112], [-6.256, -3.612, -2.112], [-4.17, 0.0, -2.112], [-2.085, 3.612, -2.112], [0.0, 0.0, -2.112], [-10.426, 1.204, -1.277], [-4.17, -2.408, -1.277], [-8.341, -2.408, -1.277], [-6.256, 1.204, -1.277], [-4.17, 4.816, -1.277], [-2.085, 1.204, -1.277], [-10.426, 1.204, 1.277], [-4.17, -2.408, 1.277], [-8.341, -2.408, 1.277], [-6.256, 1.204, 1.277], [-4.17, 4.816, 1.277], [-2.085, 1.204, 1.277], [-8.341, 0.0, 2.112], [-6.256, 3.612, 2.112], [-6.256, -3.612, 2.112], [-4.17, 0.0, 2.112], [-2.085, 3.612, 2.112], [0.0, 0.0, 2.112], [-8.341, 0.0, 4.666], [-6.256, 3.612, 4.666], [-6.256, -3.612, 4.666], [-4.17, 0.0, 4.666], [-2.085, 3.612, 4.666], [0.0, 0.0, 4.666], [-10.426, 1.204, 5.5], [-4.17, -2.408, 5.5], [-8.341, -2.408, 5.5], [-6.256, 1.204, 5.5], [-4.17, 4.816, 5.5], [-2.085, 1.204, 5.5], [-10.34, 1.304, 7.997], [-4.283, -2.282, 8.036], [-8.182, -2.566, 8.024], [-2.196, 1.143, 8.044], [-4.146, 4.868, 8.111], [-6.204, 1.192, 8.131], [-8.368, -0.12, 8.772], [-8.297, -7.116, 8.839], [-6.301, 3.702, 8.855], [-10.38, -3.624, 8.904], [-6.17, -3.646, 8.975], [-4.189, 0.022, 9.002], [-9.15, -0.549, 11.094], [-7.783, -6.441, 11.209], [-6.79, 4.2, 11.232], [-1.72, 2.881, 11.258], [-2.262, -0.255, 11.939], [-4.488, 2.128, 11.939], [-8.573, 2.083, 11.944], [-6.316, -0.371, 11.982], [-3.691, 5.188, 12.056], [-7.208, -3.449, 12.084], [-2.822, 1.462, 13.627], [-8.008, 0.364, 13.664], [-5.059, 3.67, 13.692], [-8.588, -5.085, 13.683], [-4.824, 6.573, 13.769], [-10.58, -0.271, 13.645], [-5.754, -1.877, 13.721], [-5.994, -4.751, 13.764], [-5.407, 0.909, 13.799], [-3.23, -1.393, 13.798], [-8.367, -2.405, 13.857], [-7.595, 3.21, 13.814], [-2.483, 4.305, 13.899], [-7.501, -6.303, 15.956], [-3.969, 2.601, 15.983], [-4.288, -0.192, 15.98], [-1.731, 0.383, 15.994], [-6.533, 2.015, 15.984], [-6.855, -0.781, 15.981], [-6.212, 4.838, 16.01], [-9.734, -4.111, 16.021], [-3.657, 5.368, 16.021], [-7.176, -3.531, 16.011], [-9.097, 1.446, 15.999], [-4.619, -3.012, 16.019], [-9.439, -1.272, 16.034], [-7.661, 3.13, 18.258], [-6.056, -4.651, 18.266], [-10.549, -0.2, 18.264], [-4.772, 6.481, 18.263], [-3.166, -1.306, 18.261], [-5.734, -1.86, 18.252], [-8.299, -2.422, 18.272], [-8.62, -5.198, 18.262], [-2.848, 1.472, 18.26], [-5.415, 0.907, 18.255], [-7.982, 0.368, 18.262], [-2.529, 4.244, 18.266], [-5.092, 3.69, 18.254], [-4.608, -2.974, 20.512], [-7.182, -3.54, 20.527], [-7.501, -6.297, 20.529], [-1.726, 0.368, 20.529], [-4.296, -0.195, 20.508], [-6.86, -0.753, 20.523], [-9.429, -1.314, 20.514], [-9.743, -4.079, 20.537], [-3.968, 2.575, 20.515], [-6.534, 2.034, 20.512], [-9.104, 1.466, 20.515], [-3.646, 5.36, 20.527], [-6.217, 4.8, 20.509]]}}], "notes_on_the_results": {"notes": ["in cells 1 and 2 the two interfaces together are rich in the semiconductor's anions, as the search could choose among a face's endings and add atoms; a real contact with fewer to draw on could have another barrier", "the search could add or remove atoms at the chemical potentials given, as if from a reservoir, and the interface energy includes what that gained; had the two crystals been their only source, with pure elements left over, the same cells would give 1.97 J/m², or less if those elements reacted in turn", "the calculated gap is 0.2 to 0.4 eV narrower than the measured one"]}, "run_times": ["structure search with the learned potential PET-MAD, 4 runs (116 to 168 atoms): 542 to 897 s each on 16 vCPUs (AMD EPYC, Intel Xeon).", "r²SCAN relaxation in our DFT code, 2 runs (117 to 168 atoms): 260 to 482 s each on 16 vCPUs (AMD EPYC, Intel Xeon).", "r²SCAN single point in our DFT code (117 atoms): 611 s on 16 vCPUs (AMD EPYC).", "r²SCAN single point in our DFT code (168 atoms): 343 s on 60 vCPUs (Intel Xeon)."]}